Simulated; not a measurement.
{"formula": "Hf4CuN2", "space_group": "Cmcm", "property": "optical response and colour of a metal", "method": {"name": "r²SCAN", "program": "dft", "known_error": "In our tests on 21 metals, its reflectance near 633 nm missed the measured one by 4 percentage points in the median, but by 19 to 28 in copper, TiN and AuAl₂, and in an earlier test by 38 in VN."}, "notes": ["The spectrum is that of independent particles, without local fields or spin–orbit coupling. The free electrons' damping isn't calculated, but taken as 0.1 eV. The transitions between bands are smeared by 0.1 eV, and their lifetimes, which would smooth peaks and dips, are left out.", "A reflectance is a flat surface's at normal incidence, and the colour is that of its mirror reflection in daylight. They and ε are means over polarisations. The film is free-standing and has that mean ε, and the sunlight is AM1.5G. The sphere is far smaller than the wavelength, and a value for a range is a mean over photon energy.", "The lowest plasmon is taken as the first energy at which ε₁ rises through zero with an ε₂ under 2, or under 5 if that zero is sharp. The strongest peak of energy loss can lie far higher. Over 8 eV ε₁ often grazes zero, so the plasmon can be many eV wide, and another zero could have counted. Its energy hasn't been tested against measurement."], "values": {"unscreened_plasma_energy_of_free_electrons_eV": 3.41, "least_unscreened_plasma_energy_over_polarisations_eV": 2.55, "polarisation_of_plasmon_and_onset": "along a", "lowest_plasmon_eV": 16.51, "interband_onset_eV": null, "reflectance_percent": {"450 nm": 46, "550 nm": 46, "633 nm": 47, "650 nm": 47}, "permittivity_at_633_nm": {"ε1": 3.5, "ε2": 16}, "interband_ε2": {"0.5 eV": 28, "0.75 eV": 30, "1 eV": 27, "1.25 eV": 23, "1.5 eV": 21, "2 eV": 15, "3 eV": 12, "5 eV": 7.1}, "colour_CIELAB": {"L*": 74, "a*": 1, "b*": 0, "C*": 1}, "sunlight_absorbed_by_an_opaque_piece_percent": 49, "daylight_through_a_10_nm_film_percent": 30, "width_of_hyperbolic_range_eV": 0.0, "absorption_of_a_small_sphere_in_water_um2_per_um3": {"400 to 700 nm": 16, "700 to 1350 nm": 5.9}, "mean_interband_ε2_from_800_to_2500_nm": 26}, "structure": {"cell": {"a": 3.277, "b": 10.913, "c": 11.453}, "sites": [["Hf", "4a", 0, 0, 0], ["Hf", "4c", 0, 0.4281, 0.25], ["Hf", "8f", 0, 0.2635, 0.6092], ["Cu", "4c", 0, 0.1156, 0.25], ["N", "8f", 0, 0.3669, 0.0609]], "relaxed_in": "r²SCAN", "starting_structure": "a calculated one from the Alexandria database"}, "ground_state": {"method": "r²SCAN", "program": "dft", "energy_above_hull_meV_per_atom": 0, "magnetic_order": "none"}, "notes_on_the_results": {"notes": ["The free electrons' plasma energy is 3.41 eV (4.1 along a, 3.3 along b and 2.6 along c). The plasmon is given for light polarised along a, where the crystal conducts best. That polarisation's ε₁ first rises through zero at 0.79 eV, but with an ε₂ of 31 that is too damped to count as a plasmon. The lowest zero that is sharp, or has little loss, is the plasmon at 16.51 eV.", "For light polarised along a, the ε₂ of the transitions between bands is already over 1 at 0.3 eV, the lowest energy that is looked at, so no onset is given. A clear window, in which it stays under 1 just above the plasmon, is looked for only where the plasmon lies under 5 eV.", "At 633 nm, by axis, ε is −0.47 + 18i along a, 4.3 + 14i along b and 6.7 + 15i along c. Depending on the polarisation, it reflects 53% along a, 44% along b and 43% along c, a contrast of 10 points.", "The absorption of a small sphere of it in water has no strong, clear peak between 0.5 and 5 eV, but rises to 46 μm² per μm³ by 5 eV. The sphere's plasmon needs ε₁ near −3.5 and a small ε₂.", "From 1.49 eV to 2.31 eV, ε₁ is negative for one polarisation and positive for another, and that is the widest of several such stretches. But to count as hyperbolic it has to be larger in size than ε₂ in both, and no such range is 0.05 eV wide. Within that stretch it comes nearest at 1.64 eV, where ε is −1.1 + 24i along a, −2.3 + 18i along b and 7.8 + 15i along c."]}, "run_times": {"this_property": ["r²SCAN single point with independent-particle optics (14 atoms, 324 k-points, 239 bands, k·p interpolation between the k-points): 4.5 min on 4 vCPUs (AMD EPYC)."]}}